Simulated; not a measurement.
{"formula": "YAu8In2", "space_group": "C2/m", "property": "plasma frequency and Fermi velocity", "method": {"name": "r²SCAN", "program": "The DFT code and BoltzTraP2 26.3.1", "known_error": "In our tests on 28 metals, its plasma frequencies missed the measured ones by 13% in the median and were mostly too high, most of all in the magnets Fe and FeSn, at 1.7 and 2.6 times the measured."}, "notes": ["BoltzTraP2 interpolated the bands from 5636 irreducible k-points. The sums over the Fermi surface are at 300 K, without spin–orbit coupling. The plasma frequency is Drude's, unscreened. All electrons are taken to have one mean free path λ, which isn't calculated. Correlations that make electrons heavier are left out."], "structure": {"cell": {"a": 15.255, "b": 4.214, "c": 6.747, "beta": 104.65}, "sites": [["Y", "2a", 0, 0, 0], ["Au", "4i", 0.098, 0, 0.4588], ["Au", "4i", 0.1795, 0, 0.9095], ["Au", "4i", 0.3617, 0, 0.8086], ["Au", "4i", 0.4593, 0, 0.2796], ["In", "4i", 0.2765, 0, 0.3397]], "relaxed_in": "r²SCAN", "starting_structure": "a calculated one from the Alexandria database"}, "values": {"plasma_frequency_eV": 4.81, "rms_fermi_velocity_1e5_m_per_s": 7.71, "resistivity_times_mean_free_path_1e-16_ohm_m2": 17.7, "lowest_plasma_frequency_eV": 4.29, "highest_plasma_frequency_eV": 5.1, "resistivity_times_mean_free_path_along_best_axis_1e-16_ohm_m2": 15.7, "resistivity_times_mean_free_path_along_worst_axis_1e-16_ohm_m2": 21.5}, "ground_state": {"method": "r²SCAN", "program": "dft", "energy_above_hull_meV_per_atom": 57, "magnetic_order": "none"}, "notes_on_the_results": {"notes": ["The plasma frequency is 5.10 eV at 20° from [101], 5.02 along b and 4.29 at 23° from [10−1], with a root mean square of 4.81. On their own k-mesh, these sums have 0.28 states per eV and atom at the Fermi level.", "The resistivity times λ is 15.7 × 10⁻¹⁶ Ω m² at 19° from [101], 16.8 along b and 21.5 at 24° from [10−1], with a harmonic mean of 17.7."]}, "run_times": {"this_property": ["r²SCAN single point with band energies, 17 runs (11 atoms, 225 k-points): from 7 s (bands at 112 k-points) to 46 s (bands at 805 k-points) on 16 vCPUs, summing to 9.6 min.", "BoltzTraP2, band interpolation and Boltzmann transport, 4 runs (11 atoms): from 7 s (7 bands, 112 irreducible k-points) to 24 s (8 bands, 2,119 irreducible k-points) on 4 vCPUs (Intel Xeon), summing to 52 s.", "BoltzTraP2, band interpolation and Boltzmann transport (11 atoms, 8 bands, 5,636 irreducible k-points): 2.2 min on 32 vCPUs (AMD EPYC).", "Together these used 3.8 vCPU-hours."]}}